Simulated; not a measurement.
{"formula": "FeF2", "space_group": "P4_2/mnm", "property": "relaxed structure and ground state", "method": {"name": "r²SCAN-L", "program": "VASP 6.6.1", "in_general": "The crystal is relaxed with density functional theory in VASP, a plane-wave PAW code, using r²SCAN-L, a meta-GGA functional that takes the density's Laplacian in place of the orbitals' kinetic energy, with spin. DFT starts from a learned potential's guess (PET-MAD or PET-OMat) where that lies near the starting structure, and from the starting structure too where the guess goes far. A few collinear magnetic orders are tried wherever a moment survives, and the relaxation keeps the starting symmetry unless such an order lowers it. All this is at 0 K, for perfectly ordered crystals, without zero-point energy, spin–orbit coupling, a Hubbard U or long-range dispersion forces. VASP gives the energies, forces and stresses, and our own optimiser moves the atoms and the cell, with the stress corrected for the finite cutoff. With moments it converges badly in VASP at these settings. In our tests on 16 small magnets a tenth of its runs failed, and only four crystals had a result after four or more hours on 16 CPUs. Four elements that it doesn't take here converged in it to energies that seem too low by over 0.1 eV per atom, and a compound could do the same.", "caveats": ["In our tests this functional took one or more elements, which it isn't run on, to energies that seem too low by over 0.1 eV per atom. A compound could do the same."]}, "values": {"volume_Å3_per_atom": 12.11, "density_g_per_cm3": 4.29, "formation_energy_eV_per_atom": -2.138, "band_gap_eV": 1.06, "least_direct_gap_eV": 1.07, "magnetic_order": "antiferromagnetic", "net_spin_moment_μB_per_formula_unit": 0.0, "largest_atomic_spin_moment_μB": 3.35}, "structure": {"cell": {"a": 4.65, "c": 3.362}, "sites": [["Fe", "2a", 0, 0, 0], ["F", "4f", 0.3008, 0.3008, 0]], "relaxed_in": "r²SCAN-L", "starting_structure": "a measured one from the Crystallography Open Database", "before_relaxation": {"space_group": "P4_2/mnm", "cell": {"a": 4.695, "c": 3.31}, "sites": [["Fe", "2a", 0, 0, 0], ["F", "4f", 0.301, 0.301, 0]]}}, "measured": ["Measured at an unlisted temperature: a = 4.695 Å and c = 3.310 Å (Baur and Khan, Acta Crystallographica B, 1971; COD 9007536). The relaxed volume is 0.4% smaller. In the measured cell, the relaxed fractional coordinates put every atom within 0.01 Å of its measured place."], "notes_on_the_results": {"notes": ["Relaxed FeF₂: space group P4_2/mnm, 6 atoms in the primitive cell, 12.11 Å³ per atom, 4.29 g/cm³", "Neighbours: Fe has 6 F (2 at 1.98 and 4 at 2.13 Å) [FeF₆ octahedron, angles 76 to 104°]. F has 3 Fe (1 at 1.98 and 2 at 2.13 Å). The shortest Fe–Fe distance is 3.36 Å.", "Formation energy: −2.138 eV per atom, from ferromagnetic bcc Fe (space group Im-3m) and F₂ molecules.", "Magnetism: antiferromagnetic, with no net moment. Spins are parallel out to 3.36 Å, and opposed in all of the Fe–Fe pairs at 3.69 Å and in none at 4.65 Å. The spins form alternating (100) layers, 2.3 Å apart. The moments within atomic spheres, whose radii are about 0.4 of each atom's shortest bond and so grow with it, are Fe ±3.35 μB.", "This is the lowest state found from nine collinear starts. On the structure relaxed from parallel spins, rougher runs with fewer k-points give the states these energies in meV per Fe, by the share of Fe–Fe pairs that are opposed: this order (none at 3.38 Å, all at 3.70 Å and none at 4.65 Å), −48; none at 3.38 Å, half at 3.70 Å and all at 4.65 Å, −41; all at 3.38 Å, half at 3.70 Å and all at 4.65 Å, −34; all at 3.38 Å, half at 3.70 Å and half at 4.65 Å, −29; parallel, 0. With each relaxed and with the full k-points, this state lies 48 meV per Fe below parallel spins. The list leaves out further states, from −25 up.", "Band gap (r²SCAN-L): 1.06 eV, indirect, from a point near k = (0.48, 0.48, 0.33) to a point near k = (0.29, 0.29, 0.24). The least direct gap is 1.07 eV, at a point near k = (0.48, 0.48, 0.38). Here k is in the reciprocal axes of the conventional cell."]}, "run_times": {"this_calculation": ["VASP, r²SCAN-L single point, 13 runs: from 65 s (6 atoms, 175 k-points, light settings) to 23 min (24 atoms, 32 k-points, spin-polarised, light settings) on 4 vCPUs (AMD EPYC), summing to 74 min.", "VASP, r²SCAN-L single point (6 atoms, 300 k-points, spin-polarised): 2.6 min on 16 vCPUs (AMD EPYC).", "The learned potential PET-OMat, finite-difference Hessian to precondition DFT's relaxation, 2 runs (6 atoms): 9 to 10 s each on 4 vCPUs (AMD EPYC).", "VASP, r²SCAN-L relaxation, 2 runs (6 atoms, spin-polarised): 6.2 min (72 k-points, 3 steps) and 8.7 min (175 k-points, 4 steps) on 16 vCPUs (AMD EPYC).", "VASP, r²SCAN-L single point with band energies (6 atoms, 300 k-points, bands at 222 k-points, spin-polarised): 2.5 min on 16 vCPUs (AMD EPYC).", "Together these used 10 vCPU-hours."]}}